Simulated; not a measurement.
{"formula": "Fe7C3", "space_group": "P6_3mc", "property": "magnetic ground state among collinear orders", "method": {"name": "r²SCAN", "program": "dft", "known_error": "On metals of V to Ni other than oxides and halides in our tests, it told rightly whether a magnet has a net moment or is an antiferromagnet in 82 of 96, made strong magnets' net moments 14% too large on average, and gave moments to 13 of 22 that have no magnetic order. Its competing phases and elements may have used any of our builds. Put on one zero, their energies agreed within 0.13 meV per atom in nine of ten, but about one magnetic run in fifty ended in another state."}, "notes": ["The moments are spins alone, and a site's is that within a sphere whose radius is about 0.4 of its atom's shortest bond.", "A label such as Fe1 counts that element's sites, in the structure's order.", "Moments that are too large can reverse the polarisation's sign, as they do in iron.", "A real form can lie above another if it is made at high pressure or temperature. DFT can also misrank two forms, as r²SCAN puts rutile above anatase, and hcp Co above bcc.", "r²SCAN puts the magnetic metals Cr, Fe and Co too low in energy beside many of their compounds, so one that has been made can seem unstable, most of all where that element is among its competing phases.", "In our tests r²SCAN made most magnetic metals' net moments too large, a few by over half. A weak moment can be several times too large, and even a large one may not be real."], "caution": "Some of these results are doubtful; see the notes after them.", "structure": {"cell": {"a": 6.839, "c": 4.508}, "sites": [["Fe", "2b", "1/3", "2/3", 0], ["Fe", "6c", 0.1233, 0.8767, 0.1716], ["Fe", "6c", 0.4552, 0.5448, 0.4983], ["C", "6c", 0.1845, 0.8155, 0.7754]], "relaxed_in": "r²SCAN", "starting_structure": "a calculated one from the Materials Project"}, "values": {"magnetic_order": "ferromagnetic", "kind_of_order_is_decided_in_this_method": true, "net_moment_μB_per_formula_unit": 14.89, "magnetisation_T": 1.9, "site_moments_μB": {"Fe1": 2.36, "Fe2": 1.85, "Fe3": 2.41, "C": -0.14}, "spin_polarisation_at_fermi_level_percent": -51, "list_of_orders": [{"order": "parallel spins", "energy_meV_per_magnetic_atom": 0}, {"order": "spins opposed in none of the Fe3–Fe3 pairs at 2.50 Å, none of the Fe1–Fe3 pairs at 2.51 Å and all of the Fe1–Fe2 pairs at 2.61 Å", "energy_meV_per_magnetic_atom": 81}, {"order": "spins opposed in 1/4 of the Fe3–Fe3 pairs at 2.50 Å, none of the Fe1–Fe3 pairs at 2.51 Å and none of the Fe1–Fe2 pairs at 2.61 Å", "energy_meV_per_magnetic_atom": 86}]}, "ground_state": {"method": "r²SCAN", "program": "dft", "energy_above_hull_meV_per_atom": 200}, "notes_on_the_results": {"notes": ["By their coarse meshes of k-points, the list's energies can be several meV off.", "The polarisation is averaged over about 0.1 eV, and is negative since it favours the minority spin.", "Another structure of this formula, one from the Materials Project in space group Pnma, lies 11 meV per atom below the crystal.", "This is the lowest state found from 18 collinear starts. The list's distances and energies, per Fe, are from rougher runs with fewer k-points, on the structure relaxed from parallel spins. With the two compared states relaxed and with the full k-points, the best other state (spins opposed in half of the Fe3–Fe3 pairs at 2.50 Å, all of Fe1–Fe3 at 2.51 Å and none of Fe1–Fe2 at 2.61 Å) lies 63 meV per Fe higher. The list leaves out further states, from +88 up.", "The best other state, which lay at +88 meV per Fe in the rougher runs, has relaxed into a structure that differs from the ground state's by a strain of up to 2.2% and shifts of up to 0.07 Å. A start with parallel spins that is relaxed from there reaches no clearly lower form."]}}